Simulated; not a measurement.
{"formula": "Co2Mn0.25Nb0.75Ga", "space_group": "Fm-3m", "property": "random alloy", "of": {"alloy": "Co2Mn1-xNbxGa", "x": 0.75}, "method": {"name": "r²SCAN on a special quasirandom cell of 64 atoms, at 0 K and without the entropy of mixing", "program": "The DFT code, and icet 4.0 for the arrangement", "known_error": "We have no test on such alloys, and in our tests on eight alloys of two metals, the mixing energy missed the measured or fitted one by 17 meV per atom on average, and by 48 in Cu–Au."}, "notes": ["In our tests on metals, r²SCAN made strong magnets' moments 14% too large on average, and gave moments to many that have no magnetic order, which can also shift a mixing energy.", "The cell holds only 4 Mn atoms, so it is a rough stand-in for a random alloy.", "The distances are means over each shared site's 8 nearest atoms.", "r²SCAN puts the magnetic metals Cr, Fe and Co too low in energy beside many of their compounds, so one that has been made can seem unstable, most of all where that element is among its competing phases. In our tests, the formation energies of CoSb, Co₂P, Zr₂Co, HfCo₂, FeGe, FeSi and Cr₃Si lay about 0.1 to 0.2 eV per atom above measured ones, but those of Pt's alloys with Cr or Fe (CrPt₃, FePt, FePt₃ and Fe₃Pt) lay about as far below."], "structure": {"cell": {"a": 5.869}, "sites": [["Co", "8c", 0.25, 0.25, 0.25], [{"Mn": 0.25, "Nb": 0.75}, "4a", 0, 0, 0], ["Ga", "4b", 0.5, 0.5, 0.5]], "relaxed_in": "r²SCAN", "starting_structure": "one between the relaxed Co2MnGa and Co2NbGa, both begun in the structure of Co2MnGa, which is a calculated one from the Materials Project"}, "values": {"mixing_energy_meV_per_atom": 2.8, "interaction_parameter_eV_per_shared_site": 0.06, "formation_energy_eV_per_atom": -0.311, "net_spin_moment_μB_per_atom": 0.63, "mean_sizes_of_spin_moments_in_atomic_spheres_μB": {"Co": 1.03, "Nb": 0.14, "Mn": 3.35}, "density_g_per_cm3": 8.9, "volume_Å3_per_atom": 12.64, "volume_above_vegards_law_percent": 0.4, "mean_nearest_neighbour_distances_Å": {"Co–Mn": 2.53, "Co–Nb": 2.54}}, "ground_state": {"method": "r²SCAN", "program": "dft", "energy_above_hull_meV_per_atom": 3}, "notes_on_the_results": {"notes": ["The mixing energy takes the end members on the cell's own k-points, and would be 2.9 meV per atom with them on their usual meshes. In our tests on small cells of metals, the k-points left errors of up to 4 meV per atom in the mixing energy.", "The cell's spins were started in the ferromagnetic order that was found for Co2NbGa, but any on Mn as they lie in Co2MnGa. No other start was tried, so a lower state may exist, and a real alloy's spins may be disordered. The mixing energy is taken from each end member's own lowest state, which for Co2MnGa is ferromagnetic.", "Co2NbGa has no spin on some or all of the sites of Mn, whose spins were started all parallel, which needn't be their own order.", "The structure is the supercell's average, in Co2MnGa's symmetry, and the atoms lie up to 0.06 Å from its sites. A learned potential took the relaxation's first steps, and DFT finished it.", "The formation energy is relative to ferromagnetic fcc Co (lower in r²SCAN than its usual form), bcc Nb, antiferromagnetic δ-Mn (lower in r²SCAN than its usual form) and α-Ga."]}, "run_times": {"this_property": ["r²SCAN single point, 10 runs: from 3 s (4 atoms, 6×6×6 k-mesh, spin-polarised) to 5.2 min (16 atoms, 1,728 k-points, spin-polarised) on 4 vCPUs, summing to 7.9 min.", "r²SCAN relaxation, 7 runs (spin-polarised): from 9 s (4 atoms, 9×9×9 k-mesh, 5 steps) to 44 s (16 atoms, 210 k-points, 7 steps) on 4 vCPUs, summing to 2.9 min.", "r²SCAN relaxation, 2 runs (spin-polarised, 4 steps): 6 s (4 atoms, 17×17×17 k-mesh) and 14 s (8 atoms, 3,456 k-points) on 16 vCPUs (AMD EPYC).", "r²SCAN relaxation (8 atoms, 3,456 k-points, spin-polarised, 4 steps): 4 s on one H100 GPU.", "r²SCAN single point, 3 runs (spin-polarised, light settings): from 18 s (4 atoms, 1,024 k-points) to 2.1 min (8 atoms, 512 k-points) on 4 vCPUs, summing to 3.4 min.", "r²SCAN single point with band energies (4 atoms, 6,912 k-points, bands at 145 k-points, spin-polarised): 27 s on 4 vCPUs (Intel Xeon Platinum 8375C).", "The learned potential PET-OMat, first guess at the structure, which DFT may not use (4 atoms): 8 s on 4 vCPUs (Intel Xeon).", "r²SCAN single point, 12 runs: from 5 s (4 atoms, 1,024 k-points, light settings) to 41 s (8 atoms, 864 k-points, spin-polarised) on 4 vCPUs (AMD EPYC), summing to 2.9 min.", "r²SCAN single point, 3 runs (spin-polarised): from 12 s (16 atoms, 256 k-points, light settings) to 8.6 min (64 atoms, 5×5×5 k-mesh) on 16 vCPUs (AMD EPYC), summing to 9.1 min.", "r²SCAN relaxation (4 atoms, 9×9×9 k-mesh, spin-polarised, 5 steps): 10 s on 4 vCPUs (AMD EPYC).", "r²SCAN relaxation, 6 runs (spin-polarised): from 10 s (4 atoms, 16×16×16 k-mesh, 4 steps) to 12 min (64 atoms, 4×4×4 k-mesh, 4 steps) on 16 vCPUs (AMD EPYC), summing to 13 min.", "r²SCAN single point with band energies, 2 runs (4 atoms, 16×16×16 k-mesh, spin-polarised): 13 s (bands at 5 k-points) and 20 s (bands at 145 k-points) on 4 vCPUs (AMD EPYC).", "The learned potential PET-OMat, relaxations of the shaken end members, with the choice of their supercell (64 atoms): 13 s on 4 vCPUs (Intel Xeon).", "icet and the learned potential PET-OMat, search for a special quasirandom structure, and its relaxation to start DFT from (64 atoms): 16 s on 4 vCPUs (Intel Xeon).", "Together these used 7.3 vCPU-hours and 4 s of an H100.", "Its runs, timed or not, include those on its pure end members."]}}